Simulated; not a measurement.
{"fragment": "cyclo[CH2CH2CH2CHCHCH]", "formula": "C6H9", "face": "Ti₅Si₃(0001)", "about": "Part of a network of reactions for the thermal atomic layer deposition of Ti5Si3 on itself. The slab was cut from the crystal at rev-vdW-DF2's lattice (a = 7.444, c = 5.105 Å), and is 7.7 Å thick, with its lowest 53% of atoms held and Si and Ti outermost. In rev-vdW-DF2 it had the lowest surface energy of 13 endings of 3 low-index faces that aren't polar, each in its smallest cell, at chemical potentials midway between those of the film's equilibria with its two neighbouring solids. It's a magnet in rev-vdW-DF2, with up to 0.3 μB on an atom, and the learned potentials that proposed its structures take no spin. In rev-vdW-DF2's tests of this slab with Cl, CO and an adatom, a finer k-mesh than the energies' moved an energy of adsorption by up to 0.005 eV (0.2%), and more held layers by 0.08 eV (3.8%), where the percentages are of those energies' mean size. The moments lie in the slab's held underside, and the calculated crystal has none. They vary by a few μB a cell with the method and the k-mesh, at little cost in energy. r²SCAN+rVV10 would make the clean slab a stronger magnet, and 10 meV an atom lower than without spin, but that state isn't used.", "method": "Plane-wave PAW DFT. rev-vdW-DF2 made the structures and vibrations, from starts that learned potentials proposed, and r²SCAN+rVV10, optB88-vdW and RPBE are single points on those structures. optB88-vdW is close kin to rev-vdW-DF2, so their agreement shows little, and RPBE has no dispersion, so it binds large fragments too weakly. A star marks what is adsorbed. Each fragment is alone in its cell on a clean face, where a film that grows is crowded and rough. Energies are electronic, with no zero-point energy unless they say so. The slab is Ti54Si36, with its lowest 48 atoms held, in a cell of 1.44 nm² by 25 Å, with a dipole correction. Its k-mesh is 2×2 shifted for structures and 3×3 shifted for energies, which are extrapolated from a Gaussian smearing of 0.2 eV. Each energy had a search for lower electronic states. rev-vdW-DF2's also tested for a magnet, and the other methods have spin only where it found one. Free molecules and solids were relaxed in rev-vdW-DF2 too, in cells and meshes of their own, and each method has one cutoff for them and the slab. Atoms count as bonded within 1.22 times the sum of their covalent radii plus 0.1 Å, and hollows of different stacking aren't told apart. Wavenumbers are with the slab held still, so by the reduced mass the stretch of a bond to one of its atoms is too low, by up to about half where that atom is much the lighter.", "search": "The learned potential PET-MAD relaxed 112 starts, which were made by docking it at random sites. It then tried 96 changes to the lowest. Another learned potential relaxed 144 more starts. DFT relaxed 5 of the proposed structures.", "known_errors": ["Against 9 binding energies of H, O and small molecules on Ru, Rh and Ir, derived from measurements, the mean absolute error was 0.33 eV (29% of the mean size) in rev-vdW-DF2, 0.49 (43%) in r²SCAN+rVV10, 0.33 (29%) in optB88-vdW and 0.29 (25%) in RPBE. In rev-vdW-DF2, all of them were too strong. RPBE's error is mostly that of NH₃ and two alkanes, which it binds too weakly or not at all. In rev-vdW-DF2, 7 differences between them of over 0.2 eV (0.61 on average) were 25% off, and 100% had the right sign. So rev-vdW-DF2 missed our pass mark (0.2 eV and 25%, with differences under 50% off and 85% right in sign). Trends between faces are barely tested. No measured case had a halogen, a precursor or a large ligand, or was on Mo or a compound.", "A random 75 early fragments were searched again, about three times as hard and from another seed. In rev-vdW-DF2 that found a state over 0.1 eV lower (3% of a mean formation energy) in 6 of them, by at most 0.8 eV. The larger ones among them had had about 50 to 65 starts on PET-MAD, where later ones have 112."], "first_starts_that_became_something_else_on_PET-MAD": {"cyclo[CCHCH2CH2CH2CH]* + H*": 3, "[CH]1[CH]2[CH2][CH2][CH2][CH]12*": 2, "cyclo[CCH2CH2CH2CHCH]* + H*": 1, "chd* + H*": 1}, "formation_energy_eV": {"reaction": "6 CH4(g) → cyclo[CH2CH2CH2CHCHCH]* + 7.5 H2(g)", "rev-vdW-DF2": 3.79, "r²SCAN+rVV10": 4.42, "optB88-vdW": 3.81, "RPBE": 5.94, "range": "2.15 eV, 48% of their mean size (0.63 eV without RPBE)", "signs": "agree"}, "in_rev-vdW-DF2": {"bonded": "C to 1 Ti (×2); H to 1 Ti (×2); C to 3 Ti", "bonds_to_the_slab_Å": {"C1–Ti(s)": [2.3], "C11–Ti(s)": [2.52], "H12–Ti(s)": [1.96], "C14–Ti(s)": [2.47, 2.52, 2.53], "H15–Ti(s)": [2.12]}, "own_bonds_Å": {"C1–C3": 1.36, "C3–C5": 1.5, "C5–C8": 1.53, "C8–C11": 1.54, "C11–H12": 1.14, "C1–C14": 1.48, "C11–C14": 1.55}, "bader_charge_e": -0.59, "bader_charges_e": {"C1": -0.2, "C3": -0.06, "C5": 0.04, "C8": 0.06, "C11": -0.01, "C14": -0.41}, "work_function_eV": {"clean": 4.54, "with_it": 3.9}, "d_band_centre_of_the_bonded_atoms_when_clean_eV": 0.95, "moment_of_the_cell_μB": {"clean": 2.07, "with_it": 3.66}, "largest_move_of_a_slab_atom_Å": 0.18, "wavenumbers_cm-1": "73 86 118 127 194 232 280 323 439 491 509 689 699 787 795 859 898 917 939 1006 1022 1049 1104 1125 1163 1195 1204 1259 1304 1309 1317 1361 1404 1433 1536 1552 2517 2644 2897 2938 2964 2983 2985 2988 3074", "poses_and_their_eV_above_it_on_the_structures_mesh": [["C to 1 Ti (×2); H to 1 Ti (×2); C to 3 Ti", 0.0], ["C to 1 Ti (×2); C to 3 Ti; H to 1 Ti (×2)", 0.12], ["C to 1 Ti (×3); C to 2 Ti (×2); H to 1 Ti (×2)", 0.24], ["C to 3 Ti; H to 1 Ti (×2); C to 1 Ti (×2); C to 1 Si and 1 Ti", 0.26]], "structure_Å": "C1 0.00 0.00 2.18; H2 -0.10 1.09 2.10; C3 1.14 -0.52 2.73; H4 1.95 0.16 2.99; C5 1.18 -1.93 3.21; H6 1.65 -2.61 2.47; H7 1.81 -1.99 4.11; C8 -0.25 -2.40 3.52; H9 -0.63 -1.80 4.36; H10 -0.25 -3.45 3.83; C11 -1.21 -2.21 2.33; H12 -1.01 -3.13 1.70; H13 -2.24 -2.36 2.67; C14 -1.11 -0.83 1.64; H15 -2.07 -0.27 1.83; Ti(s) 0.53 0.07 -0.06; Ti(s) -1.05 -2.52 -0.16; Ti(s) -2.59 0.07 -0.19"}, "doubts": ["Some of these results are doubtful; see the notes after them."], "notes_on_the_results": {"doubts": ["It has no spin in r²SCAN+rVV10, which would make the slab a stronger magnet. Its energy includes rev-vdW-DF2's change with spin less the clean slab's, of -0.04 eV.", "It had the program's warning on its electronic state: unconfirmed state."]}, "run_times": ["a search for a fragment's poses with the learned potential PET-MAD (105 atoms): 751 s on 16 vCPUs (Intel Xeon).", "relaxations with a learned potential, and not DFT (105 atoms): 25 s on one shared H100.", "rev-vdW-DF2 relaxation of a slab, 6 runs (90 to 105 atoms): 360 to 1,245 s each on 16 vCPUs (AMD EPYC, Intel Xeon).", "rev-vdW-DF2 single point on a slab, with a search for lower electronic states, 4 runs (90 to 105 atoms): 38 to 9,352 s each on 16 vCPUs (AMD EPYC, Intel Xeon).", "r²SCAN+rVV10 single point on a slab, with a search for lower electronic states, 2 runs (90 to 105 atoms): 257 to 334 s each on 16 vCPUs (Intel Xeon).", "optB88-vdW single point on a slab, with a search for lower electronic states (90 atoms): 889 s on 16 vCPUs (AMD EPYC).", "RPBE single point on a slab, with a search for lower electronic states (90 atoms): 1,175 s on 16 vCPUs (AMD EPYC).", "rev-vdW-DF2 single point on a slab, with a search for lower electronic states (105 atoms): 807 s on 32 vCPUs (AMD EPYC).", "rev-vdW-DF2 force constants of an adsorbate by finite differences in the DFT code, 3 runs (105 atoms): 1,458 to 1,631 s each on 16 vCPUs (AMD EPYC, Intel Xeon).", "optB88-vdW single point on a slab, with a search for lower electronic states (105 atoms): 1,720 s on 32 vCPUs (Intel Xeon).", "RPBE single point on a slab, with a search for lower electronic states (105 atoms): 751 s on 32 vCPUs (Intel Xeon)."]}